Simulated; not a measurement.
{"formula": "Sr5Mo2N7", "space_group": "P-1", "property": "refractive index and optical absorption", "method": {"name": "r²SCAN by independent particles, moved to HSE06's gap, without excitons, local fields, phonons or spin–orbit coupling", "program": "dft", "known_error": "In our tests on 54 crystals with direct gaps over 1.2 eV, it missed the refractive index measured below the gap by 3% on average, while Abbe numbers were about a quarter too high, and absorption near the edge was often only half the measured."}, "notes": ["The onsets share the error of HSE06's gap. In our tests on 150 semiconductors to which it gave 1 to 4 eV, HSE06 missed the measured gap by 0.3 eV on average, and was up to about 1 eV too narrow in ionic ones.", "Coordinates of k are in the reciprocal axes of the conventional cell.", "The remaining notes are on the crystal's structure and ground state.", "The gap in r²SCAN is typically 20 to 30% too narrow, by our tests."], "caution": "Some of these results are doubtful; see the notes after them.", "structure": {"cell": {"a": 6.453, "b": 9.26, "c": 9.316, "alpha": 64.71, "beta": 83.38, "gamma": 89.38}, "sites": [["Sr", "2i", 0.0959, 0.2087, 0.4241], ["Sr", "2i", 0.2057, 0.4158, 0.6483], ["Sr", "2i", 0.237, 0.0115, 0.0595], ["Sr", "2i", 0.3473, 0.5904, 0.1746], ["Sr", "2i", 0.3972, 0.845, 0.7383], ["Mo", "2i", 0.0783, 0.3563, 0.0252], ["Mo", "2i", 0.3802, 0.785, 0.4134], ["N", "2i", 0.0318, 0.5518, 0.8234], ["N", "2i", 0.0892, 0.8082, 0.9645], ["N", "2i", 0.15, 0.6729, 0.3989], ["N", "2i", 0.2694, 0.9491, 0.4584], ["N", "2i", 0.3476, 0.2991, 0.0514], ["N", "2i", 0.451, 0.1359, 0.783], ["N", "2i", 0.4672, 0.3465, 0.4223]], "relaxed_in": "r²SCAN", "starting_structure": "a measured one from the Crystallography Open Database"}, "values": {"refractive_index_at_long_wavelengths": 2.37, "electronic_permittivity": 5.63, "refractive_index_at_589_nm": 2.56, "refractive_index_at_589_nm_by_polarisation": {"nearly perpendicular to the ab plane": 2.47, "at 31° from a": 2.53, "at 32° from b": 2.68}, "birefringence_at_long_wavelengths": 0.158, "birefringence_at_589_nm": 0.209, "abbe_number": null, "onset_of_direct_absorption_at_1_per_μm_eV": 2.29, "onset_above_band_gap_eV": 0.21, "onset_of_direct_absorption_at_10_per_μm_eV": 3.63, "direct_absorption_at_589_nm_per_μm": 0.1, "efficiency_of_an_ideal_solar_cell_0.5_μm_thick_by_direct_absorption_percent": 15.0}, "ground_state": {"method": "r²SCAN", "program": "dft", "energy_above_hull_meV_per_atom": 0, "magnetic_order": "none"}, "notes_on_the_results": {"notes": ["Every transition is moved up by 0.68 eV, which makes the least direct gap 2.10 eV, as in HSE06. That is also its band gap, to within 0.02 eV.", "The transition across r²SCAN's least direct gap, at the zone-boundary point k = (0.5, 0, 0.5), is weak: its Kane energy 2|p|²/m is 0.05 eV, as a mean over polarisations. The first transition at that point whose mean Kane energy is 1 eV or more lies 1.68 eV higher.", "Some polarisation reaches 1 per μm at 2.17 eV, and at 2.69 eV all of them do, a spread of 0.52 eV. The first polarisation lies at 32° from a and the last at 34° from a, 14° apart. In between, the strongest absorption falls back to 1.2 per μm, at 2.58 eV.", "Up to 9 eV, the mean ε₂, smoothed, has peaks of 6.1 at 4.5 eV and 6.6 at 7.0 eV.", "Light of 589 nm lies above the direct gap, so the index there is the real part of a complex one, which we haven't tested and which can change fast with the wavelength. The mean index rises by 0.1041 from 656 to 486 nm, for an Abbe number of 15.0, which doesn't count, since the crystal absorbs at or near those wavelengths.", "Sunlight (AM1.5G) offers 12.8 mA/cm² above the band gap of 2.09 eV, of which a film 500 nm thick on a mirror, with no reflection at its front, absorbs 9.2. With only the radiative loss of a perfect absorber with that gap, a film's efficiency would be 15.0%."]}, "run_times": {"this_property": ["HSE06 single point with band energies (28 atoms, 36 k-points, bands at 2 k-points): 42 s on 32 vCPUs (AMD EPYC).", "r²SCAN single point with independent-particle optics, 2 runs (28 atoms, 45 k-points): 26 s (1 k-point for the optics, 108 empty bands) and 9.7 min (169 empty bands) on 16 vCPUs (AMD EPYC).", "Together these used 3.1 vCPU-hours."]}}